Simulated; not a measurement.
{"series": "Exchange of hydroxide, oxide or water for H₂O₂, to give Sn(IV) with n × peroxide, at a net charge of 0", "what_changes": "the number of ligands, n", "about": "These values are gathered from the members' own records, and the series may have further members that aren't given here. A pair of members is compared in the methods that have both. The methods disagree on it if two put it in opposite orders, each by more than any stated margin, and it's otherwise too close to tell if one is within that margin. Signs are counted likewise. A percentage is null where the mean size is within the margin. Agreement between methods doesn't show that they're right.", "quantities": [{"quantity": "log₁₀ K of exchange, with 12 outer waters", "methods_and_checks": ["Single points in def2-TZVPD and SMD water, with any CCSD(T) in a local approximation (DLPNO) and near its basis limit, on B3LYP-D4's structures and vibrations of the lowest forms that a learned potential proposed, at 25 °C. Any CCSD(T) has ωB97M-V's outer waters. All methods share their arrangements, which scatter by about 6 kJ/mol a solute, so small differences between members may be chance. We found too few measured constants of this sort to check it. As a rough guide, this is the check of our binding constants. Against 553 binding constants that were measured, or follow from measured constants, ωB97M-V's values with 12 outer waters were 2.5 powers of ten off on average (50% of their mean size), with a mean error of +1.8."], "members": [{"member": "n = 1", "note": "[Sn(OH)₄(H₂O)₂] + H₂O₂ ⇌ [Sn(HO₂)(OH)₃(H₂O)₂] + H₂O.", "ωB97M-V": -0.1, "PBE0-D3(BJ)": 0.4, "r²SCAN-D4": -0.2, "CCSD(T)": -0.1}, {"member": "n = 2", "note": "[Sn(HO₂)(OH)₃(H₂O)₂] + H₂O₂ ⇌ [Sn(HO₂)₂(OH)₂(H₂O)₂] + H₂O.", "ωB97M-V": -1.8, "PBE0-D3(BJ)": -1.2, "r²SCAN-D4": -1.8, "CCSD(T)": -1.9}], "agreement": {"margin": 0.5, "all methods": {"on_each_member's_sign": {"agree": 1, "disagree": 0, "too_close_to_tell": 1}, "on_each_pair's_order": {"agree": 1, "disagree": 0}}, "PBE0-D3(BJ) against ωB97M-V": {"on_each_member's_sign": {"agree": 1, "disagree": 0, "too_close_to_tell": 1}, "on_each_pair's_order": {"agree": 1, "disagree": 0}, "mean_difference": 0.55, "mean_absolute_difference_as_percent_of_the_mean_size": 57.9, "mean_absolute_difference_in_changes_between_members_as_percent_of_their_mean_size": 5.9}, "r²SCAN-D4 against ωB97M-V": {"on_each_member's_sign": {"agree": 1, "disagree": 0, "too_close_to_tell": 1}, "on_each_pair's_order": {"agree": 1, "disagree": 0}, "mean_difference": -0.05, "mean_absolute_difference_as_percent_of_the_mean_size": 5.3, "mean_absolute_difference_in_changes_between_members_as_percent_of_their_mean_size": 5.9}, "CCSD(T) against ωB97M-V": {"on_each_member's_sign": {"agree": 1, "disagree": 0, "too_close_to_tell": 1}, "on_each_pair's_order": {"agree": 1, "disagree": 0}, "mean_difference": -0.05, "mean_absolute_difference_as_percent_of_the_mean_size": 5.3, "mean_absolute_difference_in_changes_between_members_as_percent_of_their_mean_size": 5.9}}}, {"quantity": "log₁₀ K of exchange, with no outer waters", "methods_and_checks": ["Single points in def2-TZVPD and SMD water, with any CCSD(T) in a local approximation (DLPNO) and near its basis limit, on B3LYP-D4's structures and vibrations of the lowest forms that a learned potential proposed, at 25 °C. Each species' form was chosen by ωB97M-V, allowing for outer waters, and so needn't be its lowest without them, or in another method. We found too few measured constants of this sort to check it. As a rough guide, this is the check of our binding constants. Against 553 binding constants that were measured, or follow from measured constants, ωB97M-V's values with no outer waters were 9.3 powers of ten off on average (185% of their mean size), with a mean error of +9.3."], "members": [{"member": "n = 1", "note": "[Sn(OH)₄(H₂O)₂] + H₂O₂ ⇌ [Sn(HO₂)(OH)₃(H₂O)₂] + H₂O.", "ωB97M-V": -1.3, "PBE0-D3(BJ)": -0.9, "r²SCAN-D4": -0.2, "LC-ωPBE-D3(BJ)": -1.5, "CCSD(T)": -1.3}, {"member": "n = 2", "note": "[Sn(HO₂)(OH)₃(H₂O)₂] + H₂O₂ ⇌ [Sn(HO₂)₂(OH)₂(H₂O)₂] + H₂O.", "ωB97M-V": -1.9, "PBE0-D3(BJ)": -1.7, "r²SCAN-D4": -1.0, "LC-ωPBE-D3(BJ)": -2.2, "CCSD(T)": -1.9}], "agreement": {"margin": 0.5, "all methods": {"on_each_member's_sign": {"agree": 1, "disagree": 0, "too_close_to_tell": 1}, "on_each_pair's_order": {"agree": 1, "disagree": 0}}, "PBE0-D3(BJ) against ωB97M-V": {"on_each_member's_sign": {"agree": 2, "disagree": 0}, "on_each_pair's_order": {"agree": 1, "disagree": 0}, "mean_difference": 0.3, "mean_absolute_difference_as_percent_of_the_mean_size": 18.8, "mean_absolute_difference_in_changes_between_members_as_percent_of_their_mean_size": 33.3}, "r²SCAN-D4 against ωB97M-V": {"on_each_member's_sign": {"agree": 1, "disagree": 0, "too_close_to_tell": 1}, "on_each_pair's_order": {"agree": 1, "disagree": 0}, "mean_difference": 1.0, "mean_absolute_difference_as_percent_of_the_mean_size": 62.5, "mean_absolute_difference_in_changes_between_members_as_percent_of_their_mean_size": 33.3}, "LC-ωPBE-D3(BJ) against ωB97M-V": {"on_each_member's_sign": {"agree": 2, "disagree": 0}, "on_each_pair's_order": {"agree": 1, "disagree": 0}, "mean_difference": -0.25, "mean_absolute_difference_as_percent_of_the_mean_size": 15.6, "mean_absolute_difference_in_changes_between_members_as_percent_of_their_mean_size": 16.7}, "CCSD(T) against ωB97M-V": {"on_each_member's_sign": {"agree": 2, "disagree": 0}, "on_each_pair's_order": {"agree": 1, "disagree": 0}, "mean_difference": 0.0, "mean_absolute_difference_as_percent_of_the_mean_size": 0.0, "mean_absolute_difference_in_changes_between_members_as_percent_of_their_mean_size": 0.0}}}, {"quantity": "the product's shortest bond from the centre to that ligand, in Å", "methods_and_checks": ["B3LYP-D4 in C-PCM water, with no outer waters. Each species' form was chosen by ωB97M-V, allowing for outer waters, and so needn't be its lowest without them, or in another method."], "members": [{"member": "n = 1", "note": "In [Sn(HO₂)(OH)₃(H₂O)₂].", "B3LYP-D4": 2.089}, {"member": "n = 2", "note": "In [Sn(HO₂)₂(OH)₂(H₂O)₂].", "B3LYP-D4": 2.088}]}]}